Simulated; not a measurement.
{"formula": "SrO3", "space_group": "Aea2", "property": "Seebeck coefficient against doping and temperature", "of": {"carriers": "electrons"}, "method": {"name": "Boltzmann equation at a constant relaxation time, on HSE06's bands with spin–orbit coupling, as our own script fitted them to its levels and r²SCAN's", "program": "The DFT code and BoltzTraP2 26.3.1", "known_error": "In our only tests with gaps over 1 eV in r²SCAN, on three oxides and TiCoSb, whose gaps reach 2.2 eV, it fell short of all 14 measured coefficients, typically by a third."}, "notes": ["BoltzTraP2 interpolated the bands from 121 k-points that symmetry leaves distinct, and misses further points near the edges by about 1 meV.", "Each mass is that of one parabolic band with as many electrons and the same conductivity or Seebeck coefficient.", "The values without an axis are for grains of all orientations side by side.", "While one sign of carrier conducts, the coefficient depends on how the relaxation time changes with energy, and not on its length. The second set of values has scattering in proportion to the density of states, which in doped crystals missed measurements by more, nearly always falling short, and sometimes had the wrong sign.", "Doping only moves the Fermi level in the static crystal's bands, which is crude at 10²¹ per cm³. Phonon drag and polarons are left out, and whether the crystal can be so doped or so heated isn't calculated.", "The remaining notes are on the crystal's structure and ground state.", "The gap in r²SCAN is typically 20 to 30% too narrow, by our tests."], "caution": "Some of these results are doubtful; see the notes after them.", "values": {"net_doping_per_cm3": [1e+18, 1e+19, 1e+20, 1e+21], "seebeck_coefficient_microvolt_per_K": {"300 K": [-512, -316, -139, -36], "600 K": [-608, -411, -221, -86], "900 K": [-676, -479, -286, -136]}, "seebeck_coefficient_with_scattering_by_density_of_states_microvolt_per_K": {"300 K": [-460, -265, -97, 4], "600 K": [-549, -352, -164, -10], "900 K": [-601, -403, -210, -41]}, "seebeck_coefficient_by_axis_microvolt_per_K": {"a": {"300 K": [-508, -311, -133, -17], "600 K": [-590, -393, -200, -41], "900 K": [-639, -441, -246, -75]}, "b": {"300 K": [-512, -316, -139, -33], "600 K": [-608, -411, -221, -77], "900 K": [-672, -474, -281, -125]}, "c": {"300 K": [-519, -323, -145, -52], "600 K": [-624, -427, -239, -123], "900 K": [-711, -513, -322, -177]}}, "conductivity_over_relaxation_time_1e18_per_ohm_m_s": {"300 K": [0.024, 0.24, 2.3, 19], "600 K": [0.022, 0.22, 2.2, 17], "900 K": [0.02, 0.2, 1.9, 15]}, "conductivity_over_relaxation_time_by_axis_1e18_per_ohm_m_s": {"a": {"300 K": [0.019, 0.19, 1.8, 10], "600 K": [0.016, 0.16, 1.6, 8.8], "900 K": [0.013, 0.13, 1.2, 7.2]}, "b": {"300 K": [0.036, 0.36, 3.4, 28], "600 K": [0.033, 0.33, 3.2, 25], "900 K": [0.029, 0.29, 2.8, 22]}, "c": {"300 K": [0.018, 0.18, 1.8, 17], "600 K": [0.018, 0.18, 1.8, 17], "900 K": [0.017, 0.17, 1.7, 17]}}, "fermi_level_above_the_conduction_band_bottom_eV": {"300 K": [-0.09, -0.03, 0.06, 0.27], "600 K": [-0.24, -0.12, 0.02, 0.24], "900 K": [-0.41, -0.23, -0.04, 0.2]}, "conductivity_mass_in_electron_masses": {"300 K": [1.2, 1.2, 1.2, 1.5], "600 K": [1.3, 1.3, 1.3, 1.7], "900 K": [1.4, 1.4, 1.5, 1.9]}, "seebeck_mass_in_electron_masses": {"300 K": [1.2, 1.2, 1.2, 1.2], "600 K": [1.2, 1.2, 1.2, 1.5], "900 K": [1.4, 1.4, 1.4, 1.8]}, "highest_power_factor_over_relaxation_time_1e10_W_per_m_K2_s": {"300 K": 4.6, "600 K": 13, "900 K": 28}, "doping_at_that_power_factor_per_cm3": {"300 K": 1e+20, "600 K": 4e+20, "900 K": 1e+21}, "seebeck_coefficient_at_that_power_factor_microvolt_per_K": {"300 K": -127, "600 K": -131, "900 K": -136}, "gap_of_these_bands_eV": 4.48}, "structure": {"cell": {"a": 5.862, "b": 6.533, "c": 5.952}, "sites": [["Sr", "4a", 0, 0, 0], ["O", "4a", 0, 0, 0.4729], ["O", "8b", 0.1199, 0.1432, 0.6168]], "relaxed_in": "r²SCAN", "starting_structure": "a calculated one, made by putting other elements into a structure from the Materials Project or the Crystallography Open Database and relaxing it with the learned potential PET-OMat"}, "ground_state": {"method": "r²SCAN", "program": "dft", "energy_above_hull_meV_per_atom": 71, "magnetic_order": "none"}, "notes_on_the_results": {"notes": ["The bands are r²SCAN's, corrected by a fit to HSE06's own levels at 65 k-points. Near the edges the fit misses a point that is left out of it by about 1 meV, on average.", "The bands have a gap of 4.48 eV, against a gap of 2.88 eV in r²SCAN with spin–orbit coupling.", "Within 0.3 eV of their bottom, the conduction bands have minima at the zone-boundary point k = (0, 1, 0) (one valley). Here k is in the reciprocal axes of the conventional cell. Valleys with a barrier of under 15 meV between them count as one.", "The highest power factor is sought among the dopings of 10¹⁷ to 10²¹ per cm³ that give the coefficient the carriers' own sign, and leave the Fermi level within 0.5 eV of the gap. At 900 K it is still rising at one of those limits."]}, "run_times": {"this_property": ["r²SCAN+SOC single point with band energies, 3 runs (8 atoms, 96 k-points): from 10 s (bands at 20 k-points) to 15 s (bands at 68 k-points) on 16 vCPUs (Intel Xeon), summing to 39 s.", "Gaussian-process model of a hybrid's correction to the bands, 3 runs: 1 s each on 4 vCPUs (AMD EPYC), summing to 3 s.", "HSE06+SOC single point with band energies, 2 runs (8 atoms, 64 k-points, light settings): 40 s (bands at 25 k-points) and 1.8 min (bands at 20 k-points) on 16 vCPUs.", "BoltzTraP2, band interpolation and Boltzmann transport (8 atoms, 8 bands, 121 irreducible k-points): 6 s on 4 vCPUs (AMD EPYC).", "BoltzTraP2, band interpolation and search for valleys (8 atoms, 8 bands, 121 irreducible k-points): 2 s on 4 vCPUs (AMD EPYC).", "Together these used 51 vCPU-minutes."]}}